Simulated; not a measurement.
{"formula": "RbTlGeO3", "space_group": "P-1", "property": "Bader charges", "method": {"name": "r²SCAN, with Bader's analysis of the density", "program": "our DFT code", "known_error": "In our tests on over 100 crystals, our DFT code's and VASP's mean charges of an element differed by 0.01 e in the median, and by about 0.3 e at most, in perchlorates, where our DFT code's match a calculation with all the electrons."}, "notes": ["A Bader charge is not an oxidation state: in a salt it's usually smaller, and in an alloy it also counts how the atoms share the space.", "Our own script averages the atoms' charges, and gives any maximum of the density on a bond between two like atoms of a non-metal or metalloid to those atoms.", "The values leave out spin–orbit coupling.", "The remaining notes are on the crystal's structure and ground state.", "The gap in r²SCAN is typically 20 to 30% too narrow, by our tests."], "caution": "The crystal's structure or ground state is in some doubt; see the notes after the results.", "values": {"mean_charges_e": {"Rb": 0.86, "Tl": 0.69, "Ge": 2.36, "O": -1.3}, "mean_basin_volumes_Å3": {"Rb": 26.8, "Tl": 33.0, "Ge": 9.1, "O": 18.0}}, "structure": {"cell": {"a": 6.249, "b": 6.696, "c": 7.623, "alpha": 58.93, "beta": 86.06, "gamma": 66.01}, "sites": [["Rb", "2i", 0.2704, 0.2295, 0.2714], ["Tl", "2i", 0.3767, 0.4003, 0.7451], ["Ge", "2i", 0.01, 0.1069, 0.7981], ["O", "2i", 0.0474, 0.7877, 1.016], ["O", "2i", 0.2495, 0.7549, 0.3729], ["O", "2i", 0.2559, 0.1254, 0.6889]], "relaxed_in": "r²SCAN", "starting_structure": "a calculated one from the Open Quantum Materials Database"}, "ground_state": {"method": "r²SCAN", "program": "our DFT code", "energy_above_hull_meV_per_atom": 27, "magnetic_order": "none"}, "notes_on_the_results": {"notes": ["The remaining notes are on the crystal's structure and ground state.", "The crystal's relaxation moved far from the starting structure."]}, "run_times": {"this_property": ["Our DFT code, r²SCAN single point with Bader charges (12 atoms, 180 k-points): 6 s on 16 vCPUs (AMD EPYC)."]}}